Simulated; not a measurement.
{"formula": "Ca4Sn5Ge2", "space_group": "P2/m", "property": "plasma frequency and Fermi velocity", "method": {"name": "r²SCAN", "program": "The DFT code and BoltzTraP2 26.3.1", "known_error": "In our tests on 28 metals, its plasma frequencies missed the measured ones by 13% in the median and were mostly too high, most of all in the magnets Fe and FeSn, at 1.7 and 2.6 times the measured."}, "notes": ["BoltzTraP2 interpolated the bands from 4002 irreducible k-points. The sums over the Fermi surface are at 300 K, without spin–orbit coupling. The plasma frequency is Drude's, unscreened. All electrons are taken to have one mean free path λ, which isn't calculated. Correlations that make electrons heavier are left out."], "caution": "The crystal's structure or ground state is in some doubt; see the notes after the results.", "values": {"plasma_frequency_eV": 3.76, "rms_fermi_velocity_1e5_m_per_s": 6.38, "resistivity_times_mean_free_path_1e-16_ohm_m2": 23.3, "lowest_plasma_frequency_eV": 3.64, "highest_plasma_frequency_eV": 3.99, "resistivity_times_mean_free_path_along_best_axis_1e-16_ohm_m2": 21.5, "resistivity_times_mean_free_path_along_worst_axis_1e-16_ohm_m2": 26.9}, "structure": {"cell": {"a": 7.531, "b": 4.513, "c": 8.836, "beta": 94.36}, "sites": [["Ca", "2m", 0.2672, 0, 0.59], ["Ca", "2m", 0.287, 0, 0.1368], ["Sn", "1b", 0, 0.5, 0], ["Sn", "2n", 0.0478, 0.5, 0.3398], ["Sn", "2n", 0.3627, 0.5, 0.8662], ["Ge", "2n", 0.416, 0.5, 0.3716]], "relaxed_in": "r²SCAN", "starting_structure": "a calculated one from the Alexandria database"}, "ground_state": {"method": "r²SCAN", "program": "dft", "energy_above_hull_meV_per_atom": 72, "magnetic_order": "none"}, "notes_on_the_results": {"notes": ["The plasma frequency is 3.99 eV at 4° from a, 3.65 at 4° from the normal to the ab plane and 3.64 along b, with a root mean square of 3.76. On their own k-mesh, these sums have 0.36 states per eV and atom at the Fermi level.", "The resistivity times λ is 21.5 × 10⁻¹⁶ Ω m² along b, 22.3 at 3° from a and 26.9 at 3° from the normal to the ab plane, with a harmonic mean of 23.3.", "The remaining notes are on the crystal's structure and ground state.", "The crystal's relaxation moved far from the starting structure."]}, "run_times": {"this_property": ["r²SCAN single point with band energies, 10 runs (11 atoms, 168 k-points): from 10 s (bands at 194 k-points) to 87 s (bands at 2,001 k-points) on 16 vCPUs (AMD EPYC), summing to 6.3 min.", "BoltzTraP2, band interpolation and Boltzmann transport, 4 runs (11 atoms): from 5 s (6 bands, 77 irreducible k-points) to 13 s (7 bands, 1,440 irreducible k-points) on 4 vCPUs (AMD EPYC), summing to 28 s.", "BoltzTraP2, band interpolation and Boltzmann transport (11 atoms, 7 bands, 4,002 irreducible k-points): 58 s on 32 vCPUs (AMD EPYC).", "Together these used 2.2 vCPU-hours."]}}